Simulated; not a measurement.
{"formula": "C14H14Cl2HgN2O", "space_group": "P-1", "property": "electric field gradients and quadrupole couplings", "method": {"name": "r²SCAN+rVV10", "program": "dft", "known_error": "These runs use's own PAW data, which differ from the ground state's."}, "notes": ["The gradients are for atoms at rest. Vzz is the tensor's principal value of largest size. A coupling is the size of eQVzz/h, for the isotope's tabulated quadrupole moment Q (Stone, IAEA, INDC(NDS)-0833, 2021). A site's number counts its element's sites in the structure's order.", "Spin–orbit coupling is left out, which can move the gradients at and beside Hg. In our tests it moved some heavy elements' by next to nothing, and Bi's in Bi₂Se₃ by over half.", "We haven't compared a gradient at Hg with measurement, so the known error doesn't cover it.", "Our tests had no ²H, and no ¹⁴N in a molecule. Where water or a CH₃, NH₃ or NH₄ group turns, a measured coupling is an average, and can be far smaller.", "The remaining notes are on the crystal's structure and ground state.", "In a crystal of molecules, the gap in r²SCAN+rVV10 was typically 35 to 45% narrower than by G₀W₀ in our tests."], "caution": "Some of these results are doubtful; see the notes after them.", "structure": {"cell": {"a": 7.738, "b": 9.221, "c": 10.396, "alpha": 95.19, "beta": 95.43, "gamma": 95.19}, "sites": [["N", "2i", 0.2284, 0.3839, 0.1842], ["N", "2i", 0.2494, 0.5381, 0.9735], ["H", "2i", 0.0398, 0.222, 0.4803], ["H", "2i", 0.0723, 0.4007, 0.564], ["H", "2i", 0.156, 0.9681, 0.8134], ["H", "2i", 0.1504, 0.7991, 0.9843], ["H", "2i", 0.2494, 0.8652, 0.4765], ["H", "2i", 0.1703, 0.0013, 0.5836], ["H", "2i", 0.2541, 0.2965, 0.5492], ["H", "2i", 0.2413, 0.1068, 0.372], ["H", "2i", 0.3533, 0.3576, 0.8835], ["H", "2i", 0.349, -0.0102, 0.1771], ["H", "2i", 0.3772, 0.1321, 0.9816], ["H", "2i", 0.3608, 0.6459, 0.5631], ["H", "2i", 0.3596, 0.4775, 0.7327], ["H", "2i", 0.3949, 0.9881, 0.5845], ["Hg", "2i", 0.1781, 0.6179, 0.1898], ["C", "2i", 0.1294, 0.321, 0.502], ["C", "2i", 0.1988, 0.7663, 0.8924], ["C", "2i", 0.2019, 0.861, 0.7962], ["C", "2i", 0.2124, 0.3107, 0.2875], ["C", "2i", 0.2556, 0.6273, 0.8717], ["C", "2i", 0.2544, 0.1661, 0.2879], ["C", "2i", 0.2608, 0.8199, 0.6766], ["C", "2i", 0.2676, 0.9233, 0.5738], ["C", "2i", 0.2862, 0.3217, 0.0767], ["C", "2i", 0.2995, 0.4089, 0.9674], ["C", "2i", 0.3142, 0.1012, 0.1774], ["C", "2i", 0.3308, 0.1789, 0.0698], ["C", "2i", 0.3144, 0.5845, 0.7516], ["C", "2i", 0.3159, 0.6799, 0.6562], ["O", "2i", 0.1545, 0.3894, 0.3852], ["Cl", "2i", 0.0218, 0.2058, 0.7722], ["Cl", "2i", 0.4704, 0.7557, 0.2834]], "relaxed_in": "r²SCAN+rVV10", "starting_structure": "a measured one from the Crystallography Open Database"}, "values": {"sites": {"N1": {"Vzz_1e21_V_per_m2": -3.63, "asymmetry": 0.8, "isotope": "14N", "quadrupole_coupling_size_MHz": 1.8, "highest_NQR_line_MHz": 1.71}, "N2": {"Vzz_1e21_V_per_m2": -7.2, "asymmetry": 0.22, "isotope": "14N", "quadrupole_coupling_size_MHz": 3.56, "highest_NQR_line_MHz": 2.87}, "H1": {"Vzz_1e21_V_per_m2": 2.64, "asymmetry": 0.08, "isotope": "2H", "quadrupole_coupling_size_MHz": 0.183, "highest_NQR_line_MHz": 0.141}, "H2": {"Vzz_1e21_V_per_m2": 2.67, "asymmetry": 0.1, "isotope": "2H", "quadrupole_coupling_size_MHz": 0.185, "highest_NQR_line_MHz": 0.143}, "H3": {"Vzz_1e21_V_per_m2": 2.69, "asymmetry": 0.07, "isotope": "2H", "quadrupole_coupling_size_MHz": 0.186, "highest_NQR_line_MHz": 0.143}, "H4": {"Vzz_1e21_V_per_m2": 2.69, "asymmetry": 0.08, "isotope": "2H", "quadrupole_coupling_size_MHz": 0.186, "highest_NQR_line_MHz": 0.143}, "H5": {"Vzz_1e21_V_per_m2": 2.63, "asymmetry": 0.05, "isotope": "2H", "quadrupole_coupling_size_MHz": 0.182, "highest_NQR_line_MHz": 0.139}, "H6": {"Vzz_1e21_V_per_m2": 2.66, "asymmetry": 0.05, "isotope": "2H", "quadrupole_coupling_size_MHz": 0.184, "highest_NQR_line_MHz": 0.14}, "H7": {"Vzz_1e21_V_per_m2": 2.5, "asymmetry": 0.08, "isotope": "2H", "quadrupole_coupling_size_MHz": 0.173, "highest_NQR_line_MHz": 0.133}, "H8": {"Vzz_1e21_V_per_m2": 2.79, "asymmetry": 0.09, "isotope": "2H", "quadrupole_coupling_size_MHz": 0.193, "highest_NQR_line_MHz": 0.149}, "H9": {"Vzz_1e21_V_per_m2": 2.42, "asymmetry": 0.1, "isotope": "2H", "quadrupole_coupling_size_MHz": 0.167, "highest_NQR_line_MHz": 0.129}, "H10": {"Vzz_1e21_V_per_m2": 2.61, "asymmetry": 0.04, "isotope": "2H", "quadrupole_coupling_size_MHz": 0.18, "highest_NQR_line_MHz": 0.137}, "H11": {"Vzz_1e21_V_per_m2": 2.73, "asymmetry": 0.08, "isotope": "2H", "quadrupole_coupling_size_MHz": 0.189, "highest_NQR_line_MHz": 0.145}, "H12": {"Vzz_1e21_V_per_m2": 2.69, "asymmetry": 0.07, "isotope": "2H", "quadrupole_coupling_size_MHz": 0.186, "highest_NQR_line_MHz": 0.143}, "H13": {"Vzz_1e21_V_per_m2": 2.63, "asymmetry": 0.09, "isotope": "2H", "quadrupole_coupling_size_MHz": 0.181, "highest_NQR_line_MHz": 0.14}, "H14": {"Vzz_1e21_V_per_m2": 2.61, "asymmetry": 0.04, "isotope": "2H", "quadrupole_coupling_size_MHz": 0.18, "highest_NQR_line_MHz": 0.137}, "Hg": {"Vzz_1e21_V_per_m2": -31.9, "asymmetry": 0.72, "Vzz_axis": "at 21° to its shortest bond (to N)", "isotope": "201Hg", "quadrupole_coupling_size_MHz": 298, "highest_NQR_line_MHz": 161}, "C1": {"Vzz_1e21_V_per_m2": 5.31, "asymmetry": 0.03}, "C2": {"Vzz_1e21_V_per_m2": 3.16, "asymmetry": 0.28}, "C3": {"Vzz_1e21_V_per_m2": 3.13, "asymmetry": 0.03}, "C4": {"Vzz_1e21_V_per_m2": -2.67, "asymmetry": 0.47}, "C5": {"Vzz_1e21_V_per_m2": -2.75, "asymmetry": 0.25}, "C6": {"Vzz_1e21_V_per_m2": 2.33, "asymmetry": 0.5}, "C7": {"Vzz_1e21_V_per_m2": 3.62, "asymmetry": 0.2}, "C8": {"Vzz_1e21_V_per_m2": 0.85, "asymmetry": 0.4}, "C9": {"Vzz_1e21_V_per_m2": -2.66, "asymmetry": 0.97}, "C10": {"Vzz_1e21_V_per_m2": 3.86, "asymmetry": 0.31}, "C11": {"Vzz_1e21_V_per_m2": 4.41, "asymmetry": 0.1}, "C12": {"Vzz_1e21_V_per_m2": 2.89, "asymmetry": 0.16}, "C13": {"Vzz_1e21_V_per_m2": 3.22, "asymmetry": 0.18}, "C14": {"Vzz_1e21_V_per_m2": 3.05, "asymmetry": 0.14}, "O": {"Vzz_1e21_V_per_m2": 16.1, "asymmetry": 0.63, "isotope": "17O", "quadrupole_coupling_size_MHz": 9.98, "highest_NQR_line_MHz": 2.81}, "Cl1": {"Vzz_1e21_V_per_m2": 20.2, "asymmetry": 0.03, "isotope": "35Cl", "quadrupole_coupling_size_MHz": 39.9, "highest_NQR_line_MHz": 20.0}, "Cl2": {"Vzz_1e21_V_per_m2": 11.3, "asymmetry": 0.13, "isotope": "35Cl", "quadrupole_coupling_size_MHz": 22.4, "highest_NQR_line_MHz": 11.2}}}, "ground_state": {"method": "r²SCAN+rVV10", "program": "dft", "energy_above_hull_meV_per_atom": 236, "magnetic_order": "none"}, "notes_on_the_results": {"notes": ["Where the asymmetry is near 1, Vzz's sign and axis say little.", "The remaining notes are on the crystal's structure and ground state.", "Its volume ends 7% smaller than in the measured structure from which it began. The calculation leaves out thermal and zero-point expansion."]}, "run_times": {"this_property": ["r²SCAN+rVV10 single point with electric field gradients (68 atoms, 60 k-points): 78 s on 4 vCPUs (Intel Xeon)."]}}